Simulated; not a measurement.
{"formula": "NiSc2SnO6", "space_group": "R3", "property": "electronic permittivity and Born charges", "method": {"name": "HSE06 perturbation theory, with the ions held, on the structure from r²SCAN+U (U = 2.4 eV on Ni), in its magnetic order", "program": "dft", "known_error": "In our tests of HSE06 on 15 magnetic insulators, beside four in which it gave no value or didn't finish, the electronic permittivity was typically 6% from the measured one, and no crystal's mean error was much over 10%, except in two compounds of Eu, whose values were 20 and 51% too high."}, "notes": ["The indices and the reflectance, at normal incidence, hold well below the gap and above the vibrations, and the polarisability is by Clausius and Mossotti's relation. A single permittivity is a mean over directions, and the single index and the reflectance follow from the mean electronic permittivity. The principal indices are listed lowest first, and the birefringence is their spread.", "Tensors have x along a and y in the plane of a and b, and a Born tensor is that of the atom at its site's listed position, with a row for each direction of the field. An element's sites are numbered in the structure's order.", "The structure's stability wasn't tested in HSE06.", "The values leave out spin–orbit coupling.", "The remaining notes are on the crystal's structure and ground state.", "In our tests on oxides of divalent Mn or Ni, the gap in r²SCAN with a U was mostly too narrow, by up to 1.8 eV.", "r²SCAN+U can choose the wrong magnetic order, or give one to a crystal that really has none."], "structure": {"cell": {"a": 5.283, "c": 14.205}, "sites": [["Ni", "3a", 0, 0, 0], ["Sc", "3a", 0, 0, 0.2093], ["Sc", "3a", 0, 0, 0.7071], ["Sn", "3a", 0, 0, 0.4995], ["O", "9b", 0.0036, 0.7041, 0.6002], ["O", "9b", 0.0086, 0.3076, 0.1015]], "relaxed_in": "r²SCAN+U (U = 2.4 eV on Ni)", "starting_structure": "a calculated one from the Alexandria database"}, "values": {"electronic_permittivity": 4.1, "refractive_index": 2.02, "principal_refractive_indices": [1.998, 2.037, 2.037], "birefringence": 0.039, "reflectance_below_the_gap": 0.115, "electronic_polarisability_Å3_per_formula_unit": 13.9, "electronic_permittivity_tensor": [[4.15, 0, 0], [0, 4.15, 0], [0, 0, 3.99]], "born_charges_e": [{"site": "Ni", "mean": 2.14, "tensor": [[2.13, 0.1, 0], [-0.1, 2.13, 0], [0, 0, 2.16]]}, {"site": "Sc1", "mean": 3.78, "tensor": [[3.99, -0.12, 0], [0.12, 3.99, 0], [0, 0, 3.38]]}, {"site": "Sc2", "mean": 3.87, "tensor": [[3.89, 0, 0], [0, 3.89, 0], [0, 0, 3.83]]}, {"site": "Sn", "mean": 4.11, "tensor": [[4.12, -0.02, 0], [0.02, 4.12, 0], [0, 0, 4.08]]}, {"site": "O1", "mean": -2.31, "tensor": [[-2.01, 0, -0.38], [0.04, -2.67, -0.35], [-0.41, -0.38, -2.25]]}, {"site": "O2", "mean": -2.32, "tensor": [[-2.4, 0.11, -0.57], [0.04, -2.33, -0.19], [-0.7, -0.28, -2.23]]}]}, "ground_state": {"method": "r²SCAN+U", "program": "dft", "energy_above_hull_meV_per_atom": 59, "magnetic_order": "antiferromagnetic"}, "run_times": {"this_property": ["HSE06 single point (20 atoms, 16 k-points, spin-polarised): 36 s on 16 vCPUs (Intel Xeon).", "HSE06 DFPT permittivity and Born charges with their ground state (20 atoms, 16 k-points, further k-points of its own for the field's response, spin-polarised): 4.0 min on 16 vCPUs (Intel Xeon).", "Together these used 74 vCPU-minutes."]}}